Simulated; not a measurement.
{"formula": "CrRh6Zn5", "space_group": "Cmmm", "property": "magnetic ground state among collinear orders", "method": {"name": "r²SCAN", "program": "dft", "known_error": "On metals of V to Ni other than oxides and halides in our tests, it told rightly whether a magnet has a net moment or is an antiferromagnet in 82 of 96, made strong magnets' net moments 14% too large on average, and gave moments to 13 of 22 that have no magnetic order. Its competing phases and elements may have used any of our builds. Put on one zero, their energies agreed within 0.13 meV per atom in nine of ten, but about one magnetic run in fifty ended in another state."}, "notes": ["The moments are spins alone, and a site's is that within a sphere whose radius is about 0.4 of its atom's shortest bond.", "A label such as Rh1 counts that element's sites, in the structure's order.", "The polarisation is averaged over about 0.1 eV.", "Moments that are too large can reverse the polarisation's sign, as they do in iron.", "r²SCAN puts the magnetic metals Cr, Fe and Co too low in energy beside many of their compounds, so one that has been made can seem unstable, most of all where that element is among its competing phases.", "In our tests r²SCAN made most magnetic metals' net moments too large, a few by over half. A weak moment can be several times too large, and even a large one may not be real."], "caution": "Some of these results are doubtful; see the notes after them.", "values": {"magnetic_order": "ferromagnetic", "kind_of_order_is_decided_in_this_method": true, "net_moment_μB_per_formula_unit": 2.36, "magnetisation_T": 0.17, "site_moments_μB": {"Cr": 2.57, "Rh1": -0.09, "Rh2": -0.06}, "spin_polarisation_at_fermi_level_percent": 22, "list_of_orders": [{"order": "parallel spins", "energy_meV_per_magnetic_atom": 0}, {"order": "spins opposed in all of the Cr–Cr pairs at 4.22 Å, none at 5.99 Å and half at 6.66 Å", "energy_meV_per_magnetic_atom": 6.4}, {"order": "spins opposed in none of the Cr–Cr pairs at 4.22 Å, none at 5.99 Å and all at 6.66 Å", "energy_meV_per_magnetic_atom": 9.5}, {"order": "spins opposed in all of the Cr–Cr pairs at 4.22 Å, half at 5.99 Å and half at 6.66 Å", "energy_meV_per_magnetic_atom": 15.9}]}, "structure": {"cell": {"a": 4.224, "b": 12.649, "c": 5.982}, "sites": [["Cr", "2a", 0, 0, 0], ["Rh", "4l", 0, 0.5, 0.249], ["Rh", "8n", 0, 0.1658, 0.2493], ["Zn", "2d", 0, 0, 0.5], ["Zn", "4i", 0, 0.3337, 0], ["Zn", "4j", 0, 0.3336, 0.5]], "relaxed_in": "r²SCAN", "starting_structure": "a calculated one from the Alexandria database"}, "ground_state": {"method": "r²SCAN", "program": "dft", "energy_above_hull_meV_per_atom": 2}, "notes_on_the_results": {"notes": ["By their coarse meshes of k-points, the list's energies can be several meV off.", "This is the lowest state found from eight collinear starts. The list's distances and energies, per Cr, are from rougher runs with fewer k-points, on the structure relaxed from parallel spins. With the two compared states relaxed and with the full k-points, the best other state lies 9.0 meV per Cr higher. The list leaves out further states, from +17.2 up."]}}